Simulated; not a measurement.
{"formula": "MgInF5", "space_group": "C2/c", "property": "spin–orbit splittings at the band edges", "method": {"name": "r²SCAN with spin–orbit coupling", "program": "dft", "known_error": "In our tests on 11 semiconductors with no atom heavier than tellurium, r²SCAN's split-off energies were typically 5% under the measured ones (in Carrier and Wei, arXiv:cond-mat/0403409), while its gaps are usually too narrow, and its spin splittings have had only one test against measurement (Sakano et al., arXiv:1205.3005)."}, "notes": ["The bands, and so the gap, were made self-consistent with spin–orbit coupling, with no atom moved.", "The crystal has an inversion, which with time reversal keeps every level twofold, so no band's spins are split.", "The remaining notes are on the crystal's structure and ground state.", "The gap of a halide in r²SCAN is typically 25 to 35% too narrow, by our tests."], "values": {"r²SCAN_gap_without_the_coupling_eV": 5.6, "r²SCAN_gap_with_the_coupling_eV": 5.6, "valence_top_at": "Γ", "conduction_bottom_at": "Γ", "valence_spin_splitting_meV": 0, "valence_spin_splitting_coefficient_α_eV_Å": 0, "conduction_spin_splitting_meV": 0, "conduction_spin_splitting_coefficient_α_eV_Å": 0}, "structure": {"cell": {"a": 8.659, "b": 6.379, "c": 7.274, "beta": 114.39}, "sites": [["Mg", "4a", 0, 0, 0], ["In", "4e", 0, 0.4472, 0.25], ["F", "4e", 0, 0.1085, 0.25], ["F", "8f", 0.0168, 0.3102, 0.9618], ["F", "8f", 0.2452, 0.0404, 0.6316]], "relaxed_in": "r²SCAN", "starting_structure": "a calculated one from the Alexandria database"}, "ground_state": {"method": "r²SCAN", "program": "dft", "energy_above_hull_meV_per_atom": 21, "magnetic_order": "none"}, "notes_on_the_results": {"notes": ["Without the coupling, neither edge is a threefold level that lies clear of the other bands, so no split-off energy is given."]}, "run_times": {"this_property": ["r²SCAN+SOC single point with band energies (14 atoms, 60 k-points, with a search for the band edges over many further k-points): 12 s on 16 vCPUs (AMD EPYC)."]}}